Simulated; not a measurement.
{"formula": "P2Se", "space_group": "Cm", "property": "orbital make-up of the electronic states", "method": {"name": "r²SCAN+rVV10, with Löwdin's projections of the states", "program": "our DFT code", "known_error": "In our tests on 61 crystals, our DFT code and VASP agreed within 0.05 eV on a centre and 1 point on a share nine times in ten, but another choice of orbitals often changes a share by 10 to 60% of itself, and typically moves a centre by 0.1 eV, or by 0.3 for an early metal's d and 0.7 for a metal's p."}, "notes": ["Our DFT code projects the states on free atoms' orbitals, made orthogonal by Löwdin's method, and our own script averages over energy, so counts and shares are approximate.", "A shell's centre is the mean energy of the middle 80% of its filled states, over all its element's atoms, and its marks are the means around their 10% and 90% points. Its count includes its share of the bonds, so a formally empty shell has one too.", "Energies are from the valence-band top, and states are counted down to −17 eV. A shell may have gaps between its marks, so its centre is a mean and needn't be a level. Weight in a distant band can pull a mark far out, and the centre too.", "The shares of the highest filled and the lowest empty state are means over any states that are degenerate with them. Those within 0.3 eV can differ, since a flatter band nearby can outweigh that state.", "The rest of the states lies in shells that aren't named, such as most elements' outer s, or in no orbital, as between the atoms.", "These states are calculated without spin–orbit coupling, which would split Se 4p."], "caution": "The crystal's structure or ground state is in some doubt; see the notes after the results.", "values": {"filled_shells": {"P 3p": {"electrons_per_atom": 3.2, "centre_eV": null, "lower_mark_eV": null, "upper_mark_eV": -1.6}, "Se 4p": {"electrons_per_atom": 4.2, "centre_eV": -3.77, "lower_mark_eV": -8.1, "upper_mark_eV": -1.4}}, "shares_within_0.3_eV_of_the_valence_band_top_percent": {"P 3p": 60, "Se 4p": 28, "the rest": 12}, "shares_within_0.3_eV_of_the_conduction_band_bottom_percent": {"P 3p": 49, "Se 4p": 38, "the rest": 14}, "shares_of_the_highest_filled_state_percent": {"P 3p": 61, "Se 4p": 27, "the rest": 12}, "shares_of_the_lowest_empty_state_percent": {"P 3p": 48, "Se 4p": 38, "the rest": 14}}, "structure": {"cell": {"a": 10.537, "b": 3.329, "c": 8.79, "beta": 103.4}, "sites": [["P", "2a", 0, 0, 0], ["P", "2a", 0.1804, 0, 0.9055], ["P", "2a", 0.4257, 0, 0.6462], ["P", "2a", 0.6436, 0, 0.7319], ["Se", "2a", 0.5679, 0, 0.1811], ["Se", "2a", 0.9184, 0, 0.4642]], "relaxed_in": "r²SCAN+rVV10", "starting_structure": "a calculated one from the Alexandria database"}, "ground_state": {"method": "r²SCAN+rVV10", "program": "our DFT code", "energy_above_hull_meV_per_atom": 76, "magnetic_order": "none"}, "notes_on_the_results": {"notes": ["Part of P 3p lies far down, among the s bands, which pull its lower mark down to −11.4 eV, and can pull its centre too, which comes out at −4.74 eV, so neither is given as a value.", "The remaining notes are on the crystal's structure and ground state.", "At its size, the gap in r²SCAN+rVV10 is typically 20 to 40% too narrow, by our tests, and can be under half the real one."]}, "run_times": {"this_property": ["Our DFT code, r²SCAN+rVV10 single point with density of states (6 atoms, 324 k-points, 2,268-point k-mesh for the density of states): 33 s on 16 vCPUs (AMD EPYC)."]}}